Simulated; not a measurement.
{"formula": "CaSc2Pd2", "space_group": "P4/mbm", "property": "electric field gradients and quadrupole couplings", "method": {"name": "r²SCAN", "program": "our DFT code", "known_error": "In our tests on 74 crystals, 83 quadrupole couplings of various elements lay typically 10% from the measured ones, and within 25% four times in five, though small ones can be far off."}, "notes": ["The gradients are for atoms at rest. Vzz is the tensor's principal value of largest size. A coupling is the size of eQVzz/h, for the isotope's tabulated quadrupole moment Q (Stone, IAEA, INDC(NDS)-0833, 2021).", "The gradient at Pd is what is left of large parts that cancel. In our repeats of gradients over 0.3 × 10²¹ V/m² that passed our other checks, our DFT code's and VASP's sizes differed by over a quarter at 3 of 36 sites of Pd and 12 of 55 of Pt."], "caution": "Some of these results are doubtful; see the notes after them.", "values": {"sites": {"Ca": {"Vzz_1e21_V_per_m2": 5.04, "asymmetry": 0.0, "isotope": "43Ca", "quadrupole_coupling_size_MHz": 4.98, "highest_NQR_line_MHz": 1.07}, "Sc": {"Vzz_1e21_V_per_m2": 2.66, "asymmetry": 0.08, "Vzz_axis": "at right angles to c", "isotope": "45Sc", "quadrupole_coupling_size_MHz": 14.1, "highest_NQR_line_MHz": 3.02}, "Pd": {"Vzz_1e21_V_per_m2": 6.16, "asymmetry": 0.83, "isotope": "105Pd", "quadrupole_coupling_size_MHz": 98.3, "highest_NQR_line_MHz": 26.7}}}, "structure": {"cell": {"a": 7.868, "c": 3.422}, "sites": [["Ca", "2a", 0, 0, 0], ["Sc", "4h", 0.1459, 0.6459, 0.5], ["Pd", "4g", 0.3609, 0.8609, 0]], "relaxed_in": "r²SCAN", "starting_structure": "a calculated one from the Alexandria database"}, "ground_state": {"method": "r²SCAN", "program": "our DFT code", "energy_above_hull_meV_per_atom": 100, "magnetic_order": "none"}, "notes_on_the_results": {"notes": ["Among the atoms of Sc, Vzz lies along 2 different directions.", "At Ca and Pd, a coarser mesh of k-points may change the gradient by up to a quarter, or by 0.04 × 10²¹ V/m² where it is small.", "Where the asymmetry is near 1, Vzz's sign and axis say little."]}, "run_times": {"this_property": ["Our DFT code, r²SCAN single point with electric field gradients (10 atoms, 1,944 k-points): 16 s on 16 vCPUs (AMD EPYC).", "Our DFT code, r²SCAN single point with electric field gradients (10 atoms, 832 k-points): 19 s on 4 vCPUs (AMD EPYC).", "Together these used 5.5 vCPU-minutes."]}}